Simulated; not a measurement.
{"formula": "Ag(O2)F", "space_group": "Cmcm", "property": "dielectric response", "method": {"name": "r²SCAN+rVV10 finite displacements for the vibrations and the Born charges, by forces and Berry phases, and HSE06 perturbation theory for the electronic permittivity, at 0 K, in its magnetic order and averaged over that order's domains", "program": "dft", "known_error": "In our tests of this method on magnetic insulators in which HSE06 gave a value, most of them with a U, the electronic permittivity was typically 5% from the measured one (12 crystals, whose mean errors reached 10%), and the static one typically 7% (15, many measured at room temperature, whose mean errors reached 21%), but no tested crystal was made of layers or chains."}, "notes": ["Perturbation theory here doesn't take r²SCAN with spin, so the electronic permittivity is HSE06's, on the same structure.", "The indices and the reflectance, at normal incidence, hold well below the gap and above the vibrations, and the polarisability is by Clausius and Mossotti's relation. A single permittivity is a mean over directions, and the single index and the reflectance follow from the mean electronic permittivity. The principal indices are listed lowest first, and the birefringence is their spread.", "Tensors have x along a and y in the plane of a and b, and a Born tensor is that of the atom at its site's listed position, with a row for each direction of the field.", "The listed frequencies are harmonic, at Γ and transverse, with each degenerate set given once. Stability away from Γ wasn't calculated.", "The remaining notes are on the crystal's structure and ground state.", "Where the moments lie on non-metals, the gap in r²SCAN+rVV10 can be far narrower than a hybrid functional's.", "r²SCAN+rVV10 can choose the wrong magnetic order, or give one to a crystal that really has none."], "caution": "Some of these results are doubtful; see the notes after them.", "structure": {"cell": {"a": 4.219, "b": 11.261, "c": 4.365}, "sites": [["Ag", "4c", 0, 0.166, 0.25], ["O", "8g", 0.1441, 0.4435, 0.25], ["F", "4c", 0, 0.7129, 0.25]], "relaxed_in": "r²SCAN+rVV10", "starting_structure": "a calculated one from the Materials Project"}, "values": {"static_permittivity": 7.24, "electronic_permittivity": 3.34, "ionic_permittivity": 3.89, "refractive_index": 1.83, "principal_refractive_indices": [1.737, 1.84, 1.905], "birefringence": 0.168, "reflectance_below_the_gap": 0.086, "electronic_polarisability_Å3_per_formula_unit": 5.43, "static_permittivity_tensor": [[4.25, 0, 0], [0, 8.11, 0], [0, 0, 9.35]], "electronic_permittivity_tensor": [[3.63, 0, 0], [0, 3.02, 0], [0, 0, 3.39]], "born_charges_e": [{"site": "Ag", "mean": 1.16, "tensor": [[1.1, 0, 0], [0, 1.3, 0], [0, 0, 1.09]]}, {"site": "O", "mean": 0.06, "tensor": [[0.04, 0.09, 0], [0.55, 0.01, 0], [0, 0, 0.11]]}, {"site": "F", "mean": -1.27, "tensor": [[-1.19, 0, 0], [0, -1.32, 0], [0, 0, -1.32]]}], "infrared_active_frequencies_cm-1": [53, 65, 98, 156, 188, 260, 415, 1414], "permittivity_that_each_adds": [0.05, 0.77, 1.0, 1.22, 0.69, 0.01, 0.16, 0.01], "other_optical_frequencies_cm-1": [49, 58, 76, 87, 131, 147, 165, 221, 268, 305, 330, 431, 1497], "highest_polar_longitudinal_frequency_cm-1": 1418}, "ground_state": {"method": "r²SCAN+rVV10", "program": "dft", "energy_above_hull_meV_per_atom": 70, "magnetic_order": "antiferromagnetic"}, "notes_on_the_results": {"notes": ["Of the 3.89 that the ions add to the mean permittivity, 1.22 comes from the vibration at 156 cm⁻¹ (kinetic energy 82% F and 16% O), 1.00 from that at 98 cm⁻¹ (56% O, 31% Ag and 13% F) and 0.77 from that at 65 cm⁻¹ (64% O and 29% Ag). The polar vibrations' mean frequency, weighted by what each adds and taken over inverse squares, is 103 cm⁻¹.", "The lowest optical vibration's kinetic energy is 69% Ag, 18% O and 12% F, and the highest one's 100% O.", "Where the gap without exact exchange is narrow or closed, as it is here, HSE06's electronic permittivity can be far off.", "The structure's symmetry forbids piezoelectricity.", "For comparison, the crystal was relaxed again and calculated wholly in PBEsol, without dispersion forces. Its volume there is 5.1% larger, and its space group is P2_1/m. Its gap on the k-mesh is then 0.15 eV. That gives a mean electronic permittivity of 6.58 and a static one of 13.9, with the lowest vibration at 19 cm⁻¹. That relaxation, and any run in PBEsol with phonons or Berry phases, count in this record's times, but not in its values.", "The remaining notes are on the crystal's structure and ground state.", "The crystal's relaxation moved far from the starting structure.", "The crystal's relaxation began in space group C2/m with 8 atoms in the primitive cell, and ended within 0.03 Å of the higher symmetry of space group Cmcm."]}, "run_times": {"this_property": ["r²SCAN+rVV10 finite-difference Γ-point phonons with their ground state, 2 runs (16 atoms, spin-polarised): 9.6 min (120 k-points) and 21 min (420 k-points) on 16 vCPUs (Intel Xeon).", "r²SCAN+rVV10 single point with Berry-phase polarisation, 25 runs (16 atoms, 270 k-points, spin-polarised): 23 to 90 s each on 16 vCPUs (Intel Xeon), summing to 25 min.", "HSE06 single point (16 atoms, 48 k-points, spin-polarised): 67 s on 16 vCPUs (Intel Xeon).", "HSE06 DFPT permittivity and Born charges with their ground state (16 atoms, 48 k-points, further k-points of its own for the field's response, spin-polarised): 10 min on 32 vCPUs (Intel Xeon).", "PBEsol single point, 2 runs: 17 s (16 atoms, 54 k-points, spin-polarised) and 19 s (8 atoms, 360 k-points) on 4 vCPUs (Intel Xeon).", "PBEsol single point (16 atoms, 192 k-points): 9 s on 16 vCPUs (Intel Xeon).", "PBEsol relaxation, 4 runs (16 atoms): from 11 s (80 k-points, 2 steps) to 1.8 min (96 k-points, spin-polarised, 27 steps) on 16 vCPUs, summing to 2.8 min.", "PBEsol single point with band energies (8 atoms, 200 k-points, bands at 537 k-points): 9 s on 16 vCPUs (Intel Xeon).", "PBEsol single point with band energies, 3 runs (8 atoms, 200 k-points): from 12 s (bands at 7 k-points) to 13 s (bands at 30 k-points) on 4 vCPUs (Intel Xeon), summing to 38 s.", "PBEsol DFPT Γ-point phonons, permittivity and Born charges with their ground state (8 atoms, 200 k-points, further k-points of its own for the field's response): 53 s on 16 vCPUs (Intel Xeon).", "PBEsol DFPT Γ-point phonons with their ground state (8 atoms, 768 k-points): 83 s on 16 vCPUs (Intel Xeon).", "Together these used 22 vCPU-hours."]}}